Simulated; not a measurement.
{"formula": "IrCuZnGa", "space_group": "F-43m", "property": "optical response and colour of a metal", "method": {"name": "r²SCAN", "program": "dft", "known_error": "In our tests on 21 metals, its reflectance near 633 nm missed the measured one by 4 percentage points in the median, but by 19 to 28 in copper, TiN and AuAl₂, and in an earlier test by 38 in VN."}, "notes": ["The spectrum is that of independent particles, without local fields or spin–orbit coupling. The free electrons' damping isn't calculated, but taken as 0.1 eV. The transitions between bands are smeared by 0.1 eV, and their lifetimes, which would smooth peaks and dips, are left out.", "A reflectance is a flat surface's at normal incidence, and the colour is that of its mirror reflection in daylight. They and ε are means over polarisations. The film is free-standing and has that mean ε, and the sunlight is AM1.5G. The sphere is far smaller than the wavelength, and a value for a range is a mean over photon energy. The dip is the lowest clear local minimum from 390 to 750 nm, and its place is only rough.", "r²SCAN puts the filled d bands of Cu too high, so any transitions from them begin too low, in a true metal by some tenths of an eV.", "The lowest plasmon is taken as the first energy at which ε₁ rises through zero with an ε₂ under 2, or under 5 if that zero is sharp. The strongest peak of energy loss can lie far higher. Over 8 eV ε₁ often grazes zero, so the plasmon can be many eV wide, and another zero could have counted. Its energy hasn't been tested against measurement."], "values": {"unscreened_plasma_energy_of_free_electrons_eV": 7.57, "lowest_plasmon_eV": 14.64, "interband_onset_eV": null, "reflectance_percent": {"450 nm": 44, "550 nm": 49, "633 nm": 63, "650 nm": 64}, "permittivity_at_633_nm": {"ε1": -7.4, "ε2": 8.7}, "dip_in_reflectance": {"wavelength_nm": 390, "reflectance_percent": 34}, "interband_ε2": {"0.5 eV": 40, "0.75 eV": 39, "1 eV": 23, "1.25 eV": 11, "1.5 eV": 5.8, "2 eV": 7.8, "3 eV": 7.0, "5 eV": 7.1}, "plasmonic_quality_−ε1/ε2_at_633_nm": 0.85, "colour_CIELAB": {"L*": 77, "a*": 5, "b*": 8, "C*": 10}, "sunlight_absorbed_by_an_opaque_piece_percent": 30, "daylight_through_a_10_nm_film_percent": 42, "absorption_of_a_small_sphere_in_water_um2_per_um3": {"400 to 700 nm": 28, "700 to 1350 nm": 3.4}, "mean_interband_ε2_from_800_to_2500_nm": 25}, "structure": {"cell": {"a": 5.979}, "sites": [["Ir", "4a", 0, 0, 0], ["Cu", "4b", 0.5, 0.5, 0.5], ["Zn", "4c", 0.25, 0.25, 0.25], ["Ga", "4d", 0.75, 0.75, 0.75]], "relaxed_in": "r²SCAN", "starting_structure": "a calculated one from the Alexandria database"}, "ground_state": {"method": "r²SCAN", "program": "dft", "energy_above_hull_meV_per_atom": 75, "magnetic_order": "none"}, "notes_on_the_results": {"notes": ["The mean ε₁ first rises through zero at 3.00 eV, but with an ε₂ of 7.3 that is too damped to count as a plasmon. The lowest zero that is sharp, or has little loss, is the plasmon at 14.64 eV.", "Up to 8 eV, the mean ε₂ of the transitions between bands has 5 peaks, of which the lowest in energy and the most prominent are 53 at 0.6 eV, 9.2 at 2.4 eV, 9.4 at 3.7 eV and 11 at 6.9 eV. It is already over 1 at 0.3 eV, the lowest energy that is looked at, so no onset is given. A clear window, in which it stays under 1 just above the plasmon, is looked for only where the plasmon lies under 5 eV.", "Between 0.5 and 5 eV, a small sphere of it in water absorbs with its most prominent peak at 4.44 eV, where its cross-section for each volume is 49 μm² per μm³ and ε is 0.74 + 7.3i. The sphere's plasmon needs ε₁ near −3.5 and a small ε₂."]}, "run_times": {"this_property": ["r²SCAN single point with independent-particle optics (4 atoms, 10×10×10 k-mesh, 55 bands, k·p interpolation between the k-points): 24 s on 4 vCPUs (Intel Xeon)."]}}